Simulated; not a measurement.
{"defect": "interstitial Zn", "place": "0.4 Å into the amorphous InGa₃Zn₂O₈ from interface 1, amorphous InGa₃Zn₂O₈ under amorphous HfO₂", "stack": "amorphous HfO₂ on amorphous InGa₃Zn₂O₈", "series": ["interstitial Zn in a stack of amorphous HfO₂ on amorphous InGa₃Zn₂O₈, by its depth at interface 1, amorphous InGa₃Zn₂O₈ under amorphous HfO₂"], "model": "The clean cell has 260 atoms and is 11.0 × 11.0 Å in the plane. It repeats 14 Å of amorphous InGa₃Zn₂O₈ and 12 Å of amorphous HfO₂, with no vacuum. The periodic stack has 14 Å of amorphous InGa₃Zn₂O₈ and 12 Å of amorphous HfO₂, with two abrupt interfaces and no hydrogen. Both glasses were melted and quenched together, with walls to keep their cations from mixing, on the learned potential NEP89, and then annealed on the learned potential PET-MAD, while a restraint kept the layers from polarising along the normal. This one was chosen from 8 that r²SCAN relaxed, by their energies, gaps, built-in fields and odd coordinations. It was quenched as InGaZnO₄, and Ga then replaced half of the In, evenly in depth and on the sites with fewer neighbours. r²SCAN aged it by keeping whichever of 601 local disturbances lowered it, and relaxed its atoms and its period at a fixed area. The glass rearranged on that replacement, with atoms moving by up to 2.3 Å, so a site may have other neighbours than in the InGaZnO₄ stack. It is one model of many possible local structures.", "method": "Plane-wave PAW DFT in our DFT code, with waves that fade out about a cutoff of 510 eV and end at 561, the one k-point (¼, ¼, ¼) and 0.01 eV of Gaussian smearing. The meta-GGA r²SCAN and the screened hybrid HSE06 each relaxed all the atoms, at a fixed lattice. The learned potential PET-MAD, which knows no charge, relaxed 82 starts near this site and proposed 26 forms. Rough neutral single points, and then the relaxed states' orbitals, suggested which charges could be stable with the Fermi level between about 0.0 and 4.5 eV on HSE06's scale below. No charge past ±4 was tried, nor past ±2 in a cell that differs from the clean one only by an O atom or an added H. r²SCAN relaxed the likeliest forms, and some that were built by rule, with the charge +2 or +1. In each charge that it held, it also relaxed any new form among the lowest two that another learned potential found from those forms and 32 or more distortions. That search had two rounds, whose starts and forms are counted together, repeats included. The second had more and other distortions, and handed up to twice as many forms to r²SCAN. HSE06 relaxed the lowest of them and further starts, with the charge +2 or +1. Each charge's lowest state was then solved again, in every functional, with a free spin and a search for lower electronic states. A charge counts only if it stays at the defect. Its periodic images are removed by this study's own solution of Komsa and Pasquarello's model, with a Gaussian charge and a fitted dipole between layers of calculated permittivity, lined up at the far atoms. As a check, HSE06 relaxed each state again in a cell of twice the area, without that search. A layer's band edges are calculated apart, in the same functional on a k-mesh, and lined up by the potential at its inner atoms. They are the bulk material's, and lack a thin layer's confinement, though a monolayer's are those of the lone sheet. A crystal's have r²SCAN's shift from spin–orbit coupling, which nothing else has, and a glass's lie in the tails of its bands. No energy has vibrations or temperature.", "known_errors": "Against 10 measured levels of dangling bonds at Si and SiC under SiO₂, HSE06 was 0.58 eV off on average (28% of the gap). That failed our check, as it did no better between like cases than predicting no change. On Si its +1/0 levels were on average 0.31 eV too low (28%), and its 0/−1 levels 0.13 eV too high (12%). On SiC those of a C adatom over a second-layer C, which may not be the measured centre, were 2.01 eV too high (62%). Against 46 measured levels of main-group defects in bulk crystals, placed in the middle of such stacks' channels, HSE06 gave a value for 43, and was 0.13 eV off on average (7% of the gap). That missed our marks, but beat predicting no change between like cases. Against 24 measured levels of transition metals placed likewise, HSE06 was 0.18 eV off on average (13% of the gap). That passed our check. Against 9 measured levels in insulators, which are less surely assigned, HSE06 gave a value for 7, and was 0.54 eV off on average (8% of the insulator's calculated gap), mostly too low. That missed our marks, but beat predicting no change between like cases. Against 36 measured valence offsets at insulators, HSE06 was 0.73 eV off on average (36% of their size), mostly too low. That missed our marks, but beat predicting no change between like cases. HSE06's isotropic hyperfine couplings were a median of 22% from 9 measured ones. That missed our marks, but beat predicting no change between like cases. A 4×4 k-mesh moved r²SCAN's formation energies of seven defects by up to 0.03 eV (about 1%) in a stack on Si that is 12 Å wide, and a Si vacancy's by 0.18 eV (about 5%) in one of 11 Å. The search for forms had one round unless the method says two, and it can miss a lower one, above all in a glass. After one round, a harder search put some charge over 0.1 eV lower in r²SCAN in 18 of 70 random defects, by 0.55 eV on average (19% of those formation energies) and up to 1.3. After two, a third round did so in 8 of 50 others, by 0.47 eV on average (23% of those formation energies) and up to 1.0. A state with fewer than two unpaired electrons had our DFT code's light search for lower electronic states, and its standard one lowered none of 180 such states. In 139 defects, VASP's r²SCAN levels on the same structures differed by 0.02 eV on average (0.8% of the first layer's HSE06 gap).", "notes": ["In HSE06's charge +2 the stack has rebonded well beyond the defect, and an atom over 5 Å away has moved by over 1 Å. Its energy and levels include that rearrangement.", "In HSE06's charge +2 the added atom has displaced one of the stack's own, which leaves Zn57 as the interstitial. ", "None of the other charges that were tried gave HSE06 a deep level in that range. This cell can't show a shallow level.", "The defect may have further levels in its own layer's wider gap, since a charge whose orbital lies in the bands of amorphous InGa₃Zn₂O₈ can't be kept on it here.", "In HSE06 the valence band of amorphous HfO₂ reaches into the gap of amorphous InGa₃Zn₂O₈, to 0.55 eV, so a level or a Fermi level under that lies in that band."], "conventions": "Edges, levels and orbitals count from each functional's own valence edge of amorphous InGa₃Zn₂O₈, where that layer comes nearest to the defect. A formation energy has the Fermi level there, and exchanges atoms with hcp Zn. A solid element has its r²SCAN structure, a dense k-mesh, and no spin unless it's Cr, Mn, Fe, Co or Ni. A hybrid's energy for a metal is a doubtful zero, as the program often warned there of an unstable state, and its search lowered Co and Ni by 0.1 to 0.3 eV an atom. Atoms keep their numbers in the clean stack. The near atoms' places count from the defect's centre, with z across the layers. Each is at its periodic image nearest that, so a bond may cross the cell's edge. An IAO charge is an atom's charge in our DFT code's intrinsic atomic orbitals.", "band_edges_eV": {"HSE06": {"amorphous InGa₃Zn₂O₈": {"valence": 0.0, "conduction": 2.86}, "amorphous HfO₂": {"valence": 0.55, "conduction": 6.11}}, "HISS": {"amorphous InGa₃Zn₂O₈": {"valence": 0.0, "conduction": 3.81}, "amorphous HfO₂": {"valence": 0.59, "conduction": 6.95}}, "TASK": {"amorphous InGa₃Zn₂O₈": {"valence": 0.0, "conduction": 2.71}, "amorphous HfO₂": {"valence": 0.41, "conduction": 5.73}}, "r²SCAN": {"amorphous InGa₃Zn₂O₈": {"valence": 0.0, "conduction": 1.71}, "amorphous HfO₂": {"valence": 0.44, "conduction": 4.89}}}, "lowest held charges as the Fermi level rises through the gap of amorphous InGa₃Zn₂O₈": {"HSE06": ["+2"], "HISS": ["+2"], "TASK": ["+2"], "r²SCAN": ["+2"]}, "charge_states": [{"charge": "+2", "formation_energy_eV": {"HSE06": -6.84, "HISS": -8.06, "r²SCAN": -5.25}, "in_HSE06": {"net_spin_moment_mu_B": 0, "atoms": [{"atom": "Zn261", "bonds_angstrom": {"O73": 1.894, "O237": 1.936, "O193": 2.167, "O85": 2.171}, "bond_angles_degrees": [83.6, 89.0, 92.9, 96.2, 128.0, 177.7], "iao_charge": 1.5}, {"atom": "In23", "bonds_angstrom": {"O259": 2.089, "O196": 2.22, "O113": 2.241, "O91": 2.245, "O90": 2.286, "O212": 2.356}, "iao_charge": 1.19, "iao_charge_in_the_clean_stack": 1.18}, {"atom": "O114", "bonds_angstrom": {"Ga33": 1.906, "Zn51": 2.023, "Hf161": 2.103}, "bond_angles_degrees": [92.4, 109.0, 126.3], "iao_charge": -0.92, "iao_charge_in_the_clean_stack": -0.94}, {"atom": "Zn57", "bonds_angstrom": {"O113": 2.035, "O257": 2.074, "O85": 2.074, "O227": 2.179, "O117": 2.263}, "iao_charge": 1.5, "iao_charge_in_the_clean_stack": 1.52}, {"atom": "O73", "bonds_angstrom": {"Zn261": 1.894, "Hf146": 2.053, "Hf168": 2.079}, "bond_angles_degrees": [104.8, 106.4, 135.7], "iao_charge": -0.93, "iao_charge_in_the_clean_stack": -0.92}, {"atom": "O193", "bonds_angstrom": {"Hf178": 2.075, "Hf144": 2.131, "Zn261": 2.167, "Hf179": 2.177}, "bond_angles_degrees": [92.1, 99.6, 102.2, 112.7, 117.3, 124.4], "iao_charge": -0.84, "iao_charge_in_the_clean_stack": -0.83}, {"atom": "O237", "bonds_angstrom": {"Ga15": 1.902, "Zn261": 1.936, "Hf144": 2.073}, "bond_angles_degrees": [98.0, 101.0, 149.0], "iao_charge": -0.96, "iao_charge_in_the_clean_stack": -0.95}, {"atom": "Zn60", "bonds_angstrom": {"O72": 1.954, "O82": 1.978, "O259": 1.997, "O213": 2.158}, "bond_angles_degrees": [79.2, 90.9, 102.3, 105.4, 110.2, 157.9], "iao_charge": 1.51, "iao_charge_in_the_clean_stack": 1.51}], "new_bonds_angstrom": {"Zn57–O113": 2.03, "Zn57–O117": 2.26, "Zn57–O227": 2.18, "Zn57–O257": 2.07, "Zn60–O213": 2.16, "O64–Hf173": 2.2, "O73–Zn261": 1.89, "O85–Zn261": 2.17, "Hf178–O242": 2.09, "O193–Zn261": 2.17, "O237–Zn261": 1.94}, "broken_bonds_angstrom": {"In23–O114": 2.56, "Zn57–O73": 3.66, "Zn57–O193": 3.34, "Zn57–O237": 3.28, "Zn60–O109": 2.6, "O64–Hf180": 2.88, "O89–Hf173": 3.04, "Hf172–O242": 3.31}, "largest_move_of_a_host_atom_angstrom": {"within 5 Å": 2.43, "beyond": 1.1}, "included_correction_for_periodic_images_eV": 0.14, "near_atoms_angstrom": {"Zn261": [0.0, 0.0, 0.0], "O73": [-1.24, 0.24, 1.41], "O237": [1.32, -0.21, -1.4], "O193": [0.9, -1.81, 0.79], "O85": [-1.63, 0.17, -1.42], "O190": [1.64, 0.48, 1.82], "Zn57": [-1.49, -1.89, -1.55], "O72": [-0.49, 3.05, -0.06], "Hf144": [2.02, -2.12, -1.0], "Hf168": [-0.15, 0.91, 3.05], "O117": [-1.92, -2.59, 0.56], "Zn60": [0.68, 2.86, -1.62], "O113": [0.11, -3.12, -1.25], "Ga21": [-1.26, 0.96, -3.09], "Hf179": [2.46, -1.4, 2.25], "Hf146": [-3.08, 1.13, 1.61], "Ga15": [2.86, 0.44, -2.3], "Hf178": [-0.07, -3.64, 0.92], "O227": [-1.14, -1.08, -3.54], "O82": [1.82, 1.95, -2.95], "O213": [-1.26, 2.83, -2.56], "O212": [1.77, -2.28, -3.19], "Hf161": [-2.03, 4.23, -0.69], "O257": [-2.94, -3.33, -1.89], "O91": [2.74, -3.98, -1.5], "O259": [1.47, 4.63, -2.1], "In23": [0.98, -4.47, -2.82], "O196": [-0.33, -3.62, -4.4], "Ga33": [-0.95, 4.21, -3.77], "Zn51": [-2.22, -4.28, -3.39], "O114": [-1.23, 5.36, -2.27], "O90": [2.88, -4.53, -4.09]}}, "change of HSE06's formation energy in a cell of twice the area, eV": -0.14, "higher_forms_without_the_electronic_search": {"r²SCAN": [{"eV_higher": 0.74, "net_spin_moment_mu_B": 0, "new_bonds_angstrom": {"Zn57–O72": 2.09, "O64–Hf173": 2.25, "O73–Zn261": 2.15, "O84–Zn261": 2.17, "O85–Zn261": 1.94, "O89–Hf174": 2.22, "O117–Zn261": 1.89}, "broken_bonds_angstrom": {"Zn57–O193": 2.95, "O109–Hf147": 3.27}}, {"eV_higher": 0.83, "net_spin_moment_mu_B": 0, "new_bonds_angstrom": {"Zn57–O190": 2.03, "O73–Zn261": 2.14, "O85–Zn261": 1.84, "O117–Zn261": 1.86, "Hf178–O242": 2.35}, "broken_bonds_angstrom": {"Zn57–O85": 2.87}}, {"eV_higher": 0.87, "net_spin_moment_mu_B": 0, "new_bonds_angstrom": {"Zn57–O72": 2.09, "O73–Zn261": 2.07, "O84–Zn261": 2.2, "O85–Zn261": 1.93, "O117–Zn261": 1.89, "Hf178–O242": 2.39}, "broken_bonds_angstrom": {"Zn57–O193": 3.01}}]}}], "charges_tried_and_not_held": {"HSE06": {"+1": "an electron lay in the stack's own empty states, wholly or in part"}, "r²SCAN": {"+1": "an electron lay in the stack's own empty states, wholly or in part"}}, "agreement_of_the_functionals": {"formation_energies_of_one_sign": "1 of 1"}, "run_times": ["r²SCAN relaxation in our DFT code (260 atoms): 227 s on 16 vCPUs (AMD EPYC).", "search of the defect's forms with the learned potential PET-MAD, 2 runs (261 atoms): 382 to 526 s each on 16 vCPUs (AMD EPYC, Intel Xeon).", "r²SCAN single point with a search for lower states in our DFT code (260 atoms): 201 s on 32 vCPUs (AMD EPYC).", "r²SCAN rough single points on the proposed forms in our DFT code, 8 runs (261 atoms): 71 to 307 s each on 16 vCPUs (AMD EPYC 9755, Intel Xeon 6975P-C, Intel Xeon Platinum 8488C).", "r²SCAN relaxation in our DFT code, 10 runs (260 to 261 atoms): 17 to 55 s each on one H100.", "relaxations with a learned potential, and not DFT, 2 runs (261 atoms): 10 to 20 s each on one shared H100.", "r²SCAN single point with a search for lower states in our DFT code (261 atoms): 22 s on one H100.", "HSE06 relaxation in our DFT code (260 atoms): 405 s on 32 vCPUs (AMD EPYC).", "HSE06 single point with a search for lower states in our DFT code (260 atoms): 1,134 s on 32 vCPUs (AMD EPYC).", "HSE06 relaxation in our DFT code, 3 runs (261 to 521 atoms): 26 to 83 s each on one H100.", "HSE06 single point with a search for lower states in our DFT code (261 atoms): 62 s on one H100.", "HISS single point with a search for lower states in our DFT code (261 atoms): 91 s on one H100.", "HISS single point with a search for lower states in our DFT code (260 atoms): 1,857 s on 32 vCPUs (Intel Xeon).", "TASK single point with a search for lower states in our DFT code (261 atoms): 19 s on one H100.", "TASK single point with a search for lower states in our DFT code (260 atoms): 219 s on 32 vCPUs (AMD EPYC).", "HSE06 relaxation in our DFT code (520 atoms): 54 s on one H200."]}